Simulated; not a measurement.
{"formula": "Pd6Ag5Sn", "space_group": "P2/m", "property": "Mössbauer parameters", "of": {"nucleus": "119Sn"}, "method": {"name": "r²SCAN", "program": "dft", "known_error": "In our tests its isomer shifts missed 27 measured ones by 0.12 mm/s on average, and its splittings were typically a quarter off, and too large for tin(II)."}, "notes": ["The parameters are for atoms at rest. Velocities are for the γ ray of 23.87 keV. The splitting has the sign of eQVzz, for the excited level's tabulated quadrupole moment Q of −132 mb (Stone, IAEA, INDC(NDS)-0833, 2021).", "The isomer shift is against CaSnO₃ or SnO₂, from the density at the nucleus by a straight line that is fitted to the measured shifts of 27 sites. How well it ranks similar crystals hasn't been tested.", "Spin–orbit coupling is left out, which can move the gradients at and beside Sn. In our tests it moved some heavy elements' by next to nothing, and Bi's in Bi₂Se₃ by over half."], "structure": {"cell": {"a": 4.664, "b": 6.061, "c": 7.016, "beta": 100.26}, "sites": [["Pd", "2i", 0, 0.2577, 0], ["Pd", "4o", 0.35, 0.2529, 0.6753], ["Ag", "1d", 0.5, 0, 0], ["Ag", "2m", 0.1558, 0, 0.3372], ["Ag", "2n", 0.1572, 0.5, 0.3442], ["Sn", "1e", 0.5, 0.5, 0]], "relaxed_in": "r²SCAN", "starting_structure": "a calculated one from the Alexandria database"}, "values": {"sites": {"Sn": {"isomer_shift_mm_per_s": 1.61, "quadrupole_splitting_mm_per_s": 0.46, "Vzz_1e21_V_per_m2": -5.41, "asymmetry": 0.36, "Vzz_axis": "at 44° to its shortest bond (to Pd)"}}}, "ground_state": {"method": "r²SCAN", "program": "dft", "energy_above_hull_meV_per_atom": 19, "magnetic_order": "none"}, "notes_on_the_results": {"notes": ["By Löwdin's projections, Sn's valence shell holds 1.40 s and 2.66 p electrons, of which the p orbital along the axis of Vzz holds 0.91 electrons, and the two across it 0.87 each on average. These counts move charge from anions to cations, so they compare only between sites with like neighbours, and to about 0.03 electron. In our tests an imbalance of under 0.2 electron followed the gradient poorly. In a few test crystals an s electron was worth about +3.6 mm/s of shift, and a p electron −0.4."]}, "run_times": {"this_property": ["r²SCAN single point with electric field gradients, 2 runs (12 atoms): 17 s (432 k-points) and 28 s (972 k-points) on 16 vCPUs (AMD EPYC).", "r²SCAN single point (12 atoms, 432 k-points): 28 s on 16 vCPUs (AMD EPYC).", "Together these used 19 vCPU-minutes."]}}